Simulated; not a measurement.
{"formula": "YbAcON", "space_group": "Pca2_1", "property": "refractive index and optical absorption", "method": {"name": "r²SCAN with spin–orbit coupling, by independent particles, with the shift that would give HSE06's gap without the coupling, and without excitons, local fields or phonons", "program": "dft"}, "notes": ["Optical spectrum by independent particles, in the DFT code with r²SCAN and spin–orbit coupling, on the structure that r²SCAN relaxed, without excitons, local fields or phonons. Each transition is smeared by 0.1 eV, which limits how well an onset is placed.", "The remaining notes are on the crystal's structure and ground state.", "r²SCAN binds trivalent Yb too weakly, by about 0.6 eV for each Yb atom beyond its usual error, and divalent YbCl₂ by 0.4, in our tests against measurement.", "r²SCAN puts ytterbium's filled 4f states too high, so the real gap may be much wider than r²SCAN's.", "With spin–orbit coupling a gap in r²SCAN is usually too narrow, so it needn't be nearer the real one than the gap without."], "caution": "Some of these results are doubtful; see the notes after them.", "structure": {"cell": {"a": 6.641, "b": 8.426, "c": 5.823}, "sites": [["Yb", "4a", 0.0777, 0.112, 0], ["Ac", "4a", 0.0587, 0.6421, 0.0045], ["O", "4a", 0.1032, 0.0961, 0.6206], ["N", "4a", 0.0652, 0.6424, 0.5512]], "relaxed_in": "r²SCAN", "starting_structure": "a calculated one from the Open Quantum Materials Database"}, "values": {"refractive_index_at_589_nm": null, "onset_of_direct_absorption_at_1_per_μm_eV": null}, "ground_state": {"method": "r²SCAN", "program": "dft", "energy_above_hull_meV_per_atom": 111, "magnetic_order": "none"}, "notes_on_the_results": {"notes": ["Since the unshifted direct gap with the coupling is so narrow, none of the figures in these notes is given as a value.", "Every transition is moved up by 0.67 eV, which without the coupling would make the least direct gap 0.85 eV, as in HSE06. The coupling narrows r²SCAN's least direct gap by 0.16 eV, to 0.02 eV, which the shift makes 0.69 eV. It narrows r²SCAN's band gap by 0.16 eV, and the same change turns the 0.85 eV in HSE06 into 0.69 eV.", "Averaged over polarisations, absorption reaches 1 per μm (10⁴ cm⁻¹) at 0.69 eV, which is at the band gap of 0.69 eV, and 10 per μm at 0.79 eV. At 589 nm (2.10 eV) it is 28 per μm.", "Up to 8 eV, the mean ε₂, smoothed by 0.1 eV, has peaks of 13 at 1.5 eV and 5.3 at 5.2 eV.", "With the ions held, the mean permittivity is 13.87 in the static limit, for a long-wave index of 3.72 and a birefringence of 0.106. At 589 nm the mean refractive index is 1.72 (1.75 along a, 1.71 along b and 1.73 along c), with a birefringence of 0.043. That photon's energy lies above the direct gap, so the index there is the real part of a complex one, and can change fast with the wavelength. The mean index doesn't rise from 656 nm to 486, where it is 1.89 and 1.82, so it has no Abbe number.", "Sunlight (AM1.5G) offers 60.9 mA/cm² above the band gap of 0.69 eV, of which a film 500 nm thick on a mirror, with no reflection at its front, absorbs 60.9. With only the radiative loss of a perfect absorber with that gap, the film's efficiency would be 23.2%.", "Without the coupling, by the same functional and shift, absorption would reach 1 per μm at 0.85 eV, which is at its band gap of 0.85 eV; at 589 nm the absorption would be 31 per μm and the index 2.22; the film's efficiency would be 27.0%.", "The shift exceeds the unshifted direct gap with the coupling, so the strength of the absorption near the edge is uncertain. The coupling could be strong enough here to have inverted the bands, which this crystal's symmetry wouldn't show. If it has, this isn't an ordinary insulator's spectrum. With the coupling the unshifted direct gap is under 0.15 eV. In this sum one k-point at so narrow a gap stands for its whole cell of the mesh, or is missed, so the absorption near the edge and the permittivity can be out several times over. r²SCAN misplaces the f levels of Yb, so the transitions from or to them are unreliable.", "The remaining notes are on the crystal's structure and ground state.", "One compound that might be among its lowest competing phases, YbAc₉ (structure by analogy, space group Amm2, with 20 atoms in its primitive cell), went uncalculated, so the energy above the hull may be too low.", "Spin–orbit coupling takes the ground state's density of states at the Fermi level from 0.00 to 1.39 per eV per atom."], "on_the_method": {"known_error": "Our tests don't cover a spectrum that fails its checks."}}, "run_times": {"this_property": ["r²SCAN single point (16 atoms, 36 k-points): 62 s on 4 vCPUs (Intel Xeon).", "HSE06 single point with band energies, 2 runs (16 atoms, 36 k-points): 7.1 min (bands at 5 k-points) and 8.0 min (bands at 6 k-points) on 32 vCPUs (Intel Xeon).", "r²SCAN+SOC single point with band energies (16 atoms, 48 k-points, with a search for the band edges over many further k-points): 17 min on 16 vCPUs (Intel Xeon).", "r²SCAN+SOC ground state and band symmetries (16 atoms, 96 k-points): 14 min on 16 vCPUs (Intel Xeon).", "r²SCAN+SOC single point with independent-particle optics (16 atoms, 245 k-points, 1,960-point k-mesh for the optics, 262 empty bands): 2.2 h on 32 vCPUs (Intel Xeon).", "r²SCAN single point with independent-particle optics (16 atoms, 245 k-points, 1,960-point k-mesh for the optics, 131 empty bands): 9.9 min on 16 vCPUs (AMD EPYC).", "r²SCAN single point with independent-particle optics (16 atoms, 96 k-points, 131 empty bands, k·p interpolation between the k-points): 41 min on 4 vCPUs (Intel Xeon).", "Together these used 91 vCPU-hours."]}}